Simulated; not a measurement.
{"formula": "MgCO3", "space_group": "R-3c", "property": "Seebeck coefficient against doping and temperature", "of": {"carriers": "electrons"}, "method": {"name": "Boltzmann equation at a constant relaxation time, on r²SCAN's bands with spin–orbit coupling", "program": "The DFT code and BoltzTraP2 26.3.1"}, "notes": ["BoltzTraP2 interpolated the bands from 225 k-points that symmetry leaves distinct, and misses further points near the edges by about 1 meV.", "Each mass is that of one parabolic band with as many electrons and the same conductivity or Seebeck coefficient.", "The values without an axis are for grains of all orientations side by side.", "While one sign of carrier conducts, the coefficient depends on how the relaxation time changes with energy, and not on its length. The second set of values has scattering in proportion to the density of states, which in doped crystals missed measurements by more, nearly always falling short, and sometimes had the wrong sign.", "The highest power factor is sought among the dopings of 10¹⁷ to 10²¹ per cm³ that give the coefficient the carriers' own sign, and leave the Fermi level within 0.5 eV of the gap.", "Doping only moves the Fermi level in the static crystal's bands, which is crude at 10²¹ per cm³. Phonon drag and polarons are left out, and whether the crystal can be so doped or so heated isn't calculated.", "The remaining notes are on the crystal's structure and ground state.", "The gap in r²SCAN is typically 20 to 30% too narrow, by our tests."], "caution": "Some of these results are doubtful; see the notes after them.", "structure": {"cell": {"a": 4.636, "c": 14.949}, "sites": [["Mg", "6b", 0, 0, 0], ["C", "6a", 0, 0, 0.25], ["O", "18e", 0.277, 0, 0.25]], "relaxed_in": "r²SCAN", "starting_structure": "a measured one from the Crystallography Open Database"}, "values": {"net_doping_per_cm3": [1e+18, 1e+19, 1e+20, 1e+21], "seebeck_coefficient_microvolt_per_K": {"300 K": [-581, -383, -194, -61], "600 K": [-672, -474, -279, -111], "900 K": [-727, -528, -332, -151]}, "seebeck_coefficient_with_scattering_by_density_of_states_microvolt_per_K": {"300 K": [-526, -330, -148, -26], "600 K": [-614, -417, -223, -58], "900 K": [-665, -467, -270, -90]}, "seebeck_coefficient_by_axis_microvolt_per_K": {"a": {"300 K": [-582, -385, -196, -62], "600 K": [-676, -478, -283, -116], "900 K": [-732, -534, -338, -157]}, "c": {"300 K": [-577, -380, -190, -58], "600 K": [-663, -465, -270, -99], "900 K": [-713, -515, -318, -135]}}, "conductivity_over_relaxation_time_1e18_per_ohm_m_s": {"300 K": [0.021, 0.21, 2.1, 17], "600 K": [0.019, 0.19, 1.9, 16], "900 K": [0.016, 0.16, 1.6, 14]}, "conductivity_over_relaxation_time_by_axis_1e18_per_ohm_m_s": {"a": {"300 K": [0.022, 0.22, 2.2, 19], "600 K": [0.02, 0.2, 2.0, 17], "900 K": [0.018, 0.18, 1.8, 16]}, "c": {"300 K": [0.02, 0.2, 1.9, 15], "600 K": [0.017, 0.17, 1.6, 13], "900 K": [0.014, 0.14, 1.4, 11]}}, "fermi_level_above_the_conduction_band_bottom_eV": {"300 K": [-0.11, -0.05, 0.02, 0.16], "600 K": [-0.28, -0.16, -0.03, 0.15], "900 K": [-0.47, -0.29, -0.11, 0.11]}, "conductivity_mass_in_electron_masses": {"300 K": [1.3, 1.3, 1.4, 1.6], "600 K": [1.5, 1.5, 1.5, 1.8], "900 K": [1.7, 1.7, 1.7, 2.0]}, "seebeck_mass_in_electron_masses": {"300 K": [2.0, 2.0, 2.0, 2.1], "600 K": [2.0, 2.0, 2.0, 2.0], "900 K": [2.0, 2.0, 2.0, 2.1]}, "highest_power_factor_over_relaxation_time_1e10_W_per_m_K2_s": {"300 K": 8.5, "600 K": 21, "900 K": 33}, "doping_at_that_power_factor_per_cm3": {"300 K": 2e+20, "600 K": 5e+20, "900 K": 9e+20}, "seebeck_coefficient_at_that_power_factor_microvolt_per_K": {"300 K": -142, "600 K": -150, "900 K": -159}, "gap_of_these_bands_eV": 5.82}, "ground_state": {"method": "r²SCAN", "program": "dft", "energy_above_hull_meV_per_atom": 0, "magnetic_order": "none"}, "notes_on_the_results": {"notes": ["The bands have a gap of 5.82 eV, against a gap of 5.82 eV without spin–orbit coupling.", "Within 0.3 eV of their bottom, the conduction bands have minima at a point near k = (0, 0, 1) (2 valleys). Here k is in the reciprocal axes of the conventional cell. Valleys with a barrier of under 15 meV between them count as one.", "The remaining notes are on the crystal's structure and ground state.", "Learned potentials relaxed some other structures of this formula and put them higher, and DFT didn't calculate them, so one may still be lower."], "on_the_method": {"known_error": "In our only tests with gaps over 1 eV in r²SCAN, on three oxides and TiCoSb, whose gaps reach 2.2 eV, it fell short of all 14 measured coefficients, typically by a third."}}, "run_times": {"this_property": ["r²SCAN+SOC single point with band energies, 2 runs (10 atoms, 100 k-points): 8 s (bands at 55 k-points) and 13 s (bands at 200 k-points) on 16 vCPUs (AMD EPYC).", "r²SCAN+SOC single point with band energies (10 atoms, 100 k-points, bands at 10 k-points): 11 s on 4 vCPUs (AMD EPYC).", "BoltzTraP2, band interpolation and Boltzmann transport (10 atoms, 7 bands, 225 irreducible k-points): 8 s on 4 vCPUs (AMD EPYC).", "BoltzTraP2, band interpolation and search for valleys (10 atoms, 7 bands, 225 irreducible k-points): 4 s on 4 vCPUs (AMD EPYC).", "Together these used 7.1 vCPU-minutes."]}}